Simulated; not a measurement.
{"formula": "TiSnO4", "space_group": "I4_1md", "property": "point defect", "of": {"defect": "O vacancy", "site": ["O", "8b", 0, 0.1965, 0.2363]}, "method": {"name": "r²SCAN supercell at one k-point, searched from several starting structures in PBEsol, corrected for its size, and set against HSE06's band edges", "program": "VASP 6.6.1, with our DFT code for the band edges and the permittivity, and pydefect 0.10.1 for the correction", "known_error": "Seven anion vacancies' levels were 0.6 eV from measured ones on average; formation energies were 0.5 eV off for Schottky and Frenkel pairs, nearly all in halides, and a like calculation of neutral oxygen vacancies was 0.8 eV off."}, "notes": ["In such a compound of Ti, HSE06's gap may be too wide as well as too narrow, and the levels' depths err with it. The edges' error also passes into the formation energies of charged states, and of those with a shallow or localised carrier.", "The remaining notes are on the crystal's structure and ground state.", "The gap in r²SCAN is typically 20 to 30% too narrow, by our tests."], "caution": "Some of these results are doubtful; see the notes after them.", "structure": {"cell": {"a": 6.618, "c": 6.177}, "sites": [["Ti", "4a", 0, 0, 0], ["Sn", "4a", 0, 0, 0.4978], ["O", "8b", 0, 0.1932, 0.7589], ["O", "8b", 0, 0.1965, 0.2363]], "relaxed_in": "r²SCAN", "starting_structure": "a calculated one from the Alexandria database"}, "values": {"host_band_gap_eV": 3.44, "stable_charges": [2, 0], "further_charges_may_be_stable": true, "transition_levels": [{"charges": "+2/0", "above_valence_band_eV": 2.63, "below_conduction_band_eV": 0.81}], "formation_energy_with_fermi_level_at_valence_band_top_eV": {"+2": -3.62, "+1": -0.76, "0": 1.64}, "formation_energy_with_fermi_level_in_mid_gap_eV": -0.18, "growth_for_these_energies": {"favours_the_defect": "most", "chemical_potentials_from_elements_at_0_K_eV": {"O": -2.8}, "in_equilibrium_with": ["the phases into which the crystal would decompose, in its place", "elemental Sn", "solid SnO₂ from the Materials Project"]}, "opposite_growth": {"chemical_potentials_from_elements_at_0_K_eV": {"O": -1.1}, "in_equilibrium_with": ["the phases into which the crystal would decompose, in its place", "O₂ gas at 1000 K and 1 bar"], "adds_to_formation_energy_eV": 1.7}, "capture_of_a_carrier": {"charge_before": 0, "captures": "hole", "zero_phonon_line_eV": 2.41, "relaxation_energy_eV": 1.23, "mean_phonon_energy_meV": 56, "huang_rhys_factor": 22.1, "classical_barrier_to_nonradiative_capture_eV": 0.28, "emission_peak_if_radiative_eV": 1.18, "emission_width_at_300_K_eV": 0.69}}, "ground_state": {"method": "r²SCAN", "program": "our DFT code", "energy_above_hull_meV_per_atom": 49, "magnetic_order": "none"}, "notes_on_the_results": {"notes": ["Charges from +2 to 0 were calculated, in a supercell of 96 atoms whose images lie 11.2 Å apart. There, at one mean-value k-point, away from Γ, VASP relaxed seven defect structures with PBEsol, and then, with r²SCAN, the best at each charge that the defect held. A relaxation stops, often at its first step in the second functional, once it is predicted to gain under 4 meV more in the first or 8 meV in the second, and that gain is counted. One that runs out of steps may have up to 50 meV left. The size correction (after Kumagai and Oba) uses a static permittivity of 26 to 137 by axis. Of two sites it is on the one that is lowest at a charge of +2, by 0.32 eV in PBEsol. Its other charges were started only there, and on another site its levels may differ.", "Aligned by the mean electrostatic potential, HSE06's valence-band top lies 0.75 eV below r²SCAN's, and its conduction-band bottom 0.50 eV above r²SCAN's, whose gap is 2.18 eV with the supercell's settings. These values leave out spin–orbit coupling, which hardly changes the ground state's gap. Unless it is said below, a deep level stays put while those edges move, so its depth changes by that edge's shift.", "The level (+2/0) takes more than one electron at once (negative U), and there the charge +1 lies 0.23 eV higher.", "At a charge of +2, its 2 nearest Ti (at first 1.95 to 2.01 Å away) move about 0.3 Å outwards, and its nearest Sn (at first 2.07 Å away) moves about 0.2 Å outwards. At a charge of 0, its 2 nearest Ti (at first 1.95 to 2.01 Å away) move about 0.2 Å outwards, and its nearest Sn (at first 2.07 Å away) moves about 0.4 Å inwards.", "These energies put the crystal 49 meV per atom above its competing phases of other formulas, so it is taken as level with them, which narrows the chemical potentials' range or fixes them.", "At a charge of 0 the defect can capture a hole from the valence-band top, which frees 2.41 eV. The atoms then move, by 3.8 amu^½ Å in mass-weighted distance, and give 1.23 eV to phonons, so the emission peaks at 1.18 eV. Of that relaxation, 0.33 eV is the correction for the cell's size, mostly for the ions' polarisation beyond it. The motion and its forces are only those within the cell. By the forces that set off that motion, the phonons' mean energy is 56 meV, and so the Huang–Rhys factor is 22. That makes the band 0.61 eV wide at half its height in the cold, and 0.69 eV at 300 K. The two states' parabolas cross 0.28 eV up, which is the classical barrier to capture without light. Any error in HSE06's gap passes into these energies. This capture is at the level (+1/0), 2.41 eV above the valence-band top and 1.03 eV below the conduction-band bottom. That isn't among the levels above, since the state at a charge of +1 misses being stable by 0.23 eV where it comes nearest. In that state, with one unpaired electron and 35% of the atoms' spin on one Sn, its 2 nearest Ti (at first 1.95 to 2.01 Å away) move about 0.25 Å outwards, and its nearest Sn (at first 2.07 Å away) moves about 0.1 Å inwards. Stiff modes rule the phonons' mean energy, so the Huang–Rhys factor is a lower bound. The hole is taken from its band's edge, though by this method it first traps itself in this crystal, by 0.21 eV, which would lower the zero-phonon line by as much. In our tests in GaN, this method's emission peaks were 0.15 to 0.9 eV too low.", "No run was made at a negative charge, since the search stops where PBEsol shows no level of the defect's own for more electrons, so such a state isn't ruled out.", "O₂ is taken as no richer than at 1000 K and 1 bar, and all else is at 0 K. With the Fermi level less than 1.81 eV above the valence-band top its energy is below zero, so it would form until it had pushed the Fermi level back.", "The remaining notes are on the crystal's structure and ground state.", "Another structure of this formula, one from the Materials Project in space group Cmmm, lies 24 meV per atom below the crystal."]}, "run_times": {"this_property": ["Our DFT code, r²SCAN single point (12 atoms, 4×4×4 k-mesh): 8 s on 4 vCPUs (AMD EPYC).", "Our DFT code, HSE06 single point (12 atoms, 4×4×4 k-mesh): 14 s on 16 vCPUs (AMD EPYC).", "Our DFT code, r²SCAN single point with band energies (12 atoms, 5×5×5 k-mesh, bands at 4 k-points): 9 s on 4 vCPUs (AMD EPYC).", "Our DFT code, r²SCAN DFPT Γ-point phonons, permittivity and Born charges with their ground state (12 atoms, 5×5×5 k-mesh, further k-points of its own for the field's response): 26 s on 16 vCPUs (AMD EPYC).", "Our DFT code, r²SCAN DFPT Γ-point phonons with their ground state (12 atoms, 8×8×8 k-mesh): 53 s on 16 vCPUs (AMD EPYC).", "pydefect, finite-size charge corrections, 15 runs: 2 to 7 s each on 4 vCPUs (AMD EPYC), summing to 45 s.", "Its runs, timed or not, include those on the perfect crystal, and any on an element, but not those behind its hull of competing phases."]}}